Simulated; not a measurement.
{"formula": "TiSb(PO4)3", "space_group": "R3c", "property": "electronic permittivity and Born charges", "method": {"name": "HSE06 perturbation theory, with the ions held, on the structure from r²SCAN", "program": "dft", "known_error": "In our tests of HSE06 on 19 crystals without moments, the electronic permittivity was typically 2% from the measured one, and at worst 35% too low."}, "notes": ["The indices and the reflectance, at normal incidence, hold well below the gap and above the vibrations, and the polarisability is by Clausius and Mossotti's relation. A single permittivity is a mean over directions, and the single index and the reflectance follow from the mean electronic permittivity. The principal indices are listed lowest first, and the birefringence is their spread.", "Tensors have x along a and y in the plane of a and b, and a Born tensor is that of the atom at its site's listed position, with a row for each direction of the field. An element's sites are numbered in the structure's order.", "The values leave out spin–orbit coupling.", "The remaining notes are on the crystal's structure and ground state.", "In a wide-gap oxide of Ti, V, Nb, Ta, Mo or W, the gap in r²SCAN is typically 0 to 15% below the measured edge of absorption, by our tests."], "caution": "Some of these results are doubtful; see the notes after them.", "values": {"electronic_permittivity": 2.9, "refractive_index": 1.7, "principal_refractive_indices": [1.687, 1.712, 1.712], "birefringence": 0.025, "reflectance_below_the_gap": 0.068, "electronic_polarisability_Å3_per_formula_unit": 21.4, "electronic_permittivity_tensor": [[2.93, 0, 0], [0, 2.93, 0], [0, 0, 2.85]], "born_charges_e": [{"site": "Ti", "mean": 6.02, "tensor": [[6.09, -0.05, 0], [0.05, 6.09, 0], [0, 0, 5.87]]}, {"site": "Sb", "mean": 5.29, "tensor": [[5.34, -0.28, 0], [0.28, 5.34, 0], [0, 0, 5.18]]}, {"site": "P", "mean": 4.42, "tensor": [[4.68, 0.32, -0.47], [0.37, 4.42, -0.15], [-1.19, 0.24, 4.16]]}, {"site": "O1", "mean": -2.1, "tensor": [[-1.43, 0.62, 0.69], [0.75, -2.34, -1.47], [0.64, -1.3, -2.52]]}, {"site": "O2", "mean": -1.94, "tensor": [[-1.45, 0.8, 0.33], [0.81, -3.01, -0.55], [0.55, -0.9, -1.36]]}, {"site": "O3", "mean": -1.87, "tensor": [[-1.56, -0.55, -0.64], [-0.56, -1.76, -0.9], [-0.51, -0.76, -2.29]]}, {"site": "O4", "mean": -2.28, "tensor": [[-1.43, -0.97, -0.44], [-1.11, -3.73, -1.2], [-0.68, -1.49, -1.68]]}]}, "structure": {"cell": {"a": 8.542, "c": 21.921}, "sites": [["Ti", "6a", 0, 0, 0.0019], ["Sb", "6a", 0, 0, 0.2169], ["P", "18b", 0.0498, 0.3804, 0.277], ["O", "18b", 0.0246, 0.1951, 0.555], ["O", "18b", 0.0323, 0.1926, 0.2715], ["O", "18b", 0.1679, 0.4568, 0.3351], ["O", "18b", 0.1623, 0.4682, 0.6204]], "relaxed_in": "r²SCAN", "starting_structure": "a calculated one from the Materials Project"}, "ground_state": {"method": "r²SCAN", "program": "dft", "energy_above_hull_meV_per_atom": 0, "magnetic_order": "none"}, "notes_on_the_results": {"notes": ["The structure's stability wasn't tested in HSE06. In r²SCAN a vibration at Γ is imaginary, at 76i cm⁻¹."]}, "run_times": {"this_property": ["HSE06 single point (34 atoms, 9 k-points): 29 s on 16 vCPUs (AMD EPYC).", "HSE06 DFPT permittivity and Born charges with their ground state (34 atoms, 9 k-points): 5.5 min on 16 vCPUs (AMD EPYC).", "Together these used 96 vCPU-minutes."]}}